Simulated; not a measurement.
{"formula": "Sc3CuAg2", "space_group": "P4/mmm", "property": "electric field gradients and quadrupole couplings", "method": {"name": "r²SCAN", "program": "dft", "known_error": "In our tests on 74 crystals, 83 quadrupole couplings of various elements lay typically 10% from the measured ones, and within 25% four times in five, though small ones can be far off."}, "notes": ["The gradients are for atoms at rest. Vzz is the tensor's principal value of largest size. A coupling is the size of eQVzz/h, for the isotope's tabulated quadrupole moment Q (Stone, IAEA, INDC(NDS)-0833, 2021). A site's number counts its element's sites in the structure's order."], "caution": "Some of these results are doubtful; see the notes after them.", "values": {"sites": {"Sc1": {"Vzz_1e21_V_per_m2": -0.26, "asymmetry": 0.0, "isotope": "45Sc", "quadrupole_coupling_size_MHz": 1.4, "highest_NQR_line_MHz": 0.299}, "Sc2": {"Vzz_1e21_V_per_m2": 0.22, "asymmetry": 0.0, "isotope": "45Sc", "quadrupole_coupling_size_MHz": 1.18, "highest_NQR_line_MHz": 0.253}, "Cu": {"Vzz_1e21_V_per_m2": 0.68, "asymmetry": 0.0, "Vzz_axis": "along c", "isotope": "63Cu", "quadrupole_coupling_size_MHz": 3.6, "highest_NQR_line_MHz": 1.8}, "Ag": {"Vzz_1e21_V_per_m2": -0.99, "asymmetry": 0.0}}}, "structure": {"cell": {"a": 3.328, "c": 10.247}, "sites": [["Sc", "1a", 0, 0, 0], ["Sc", "2g", 0, 0, 0.3471], ["Cu", "1d", 0.5, 0.5, 0.5], ["Ag", "2h", 0.5, 0.5, 0.1729]], "relaxed_in": "r²SCAN", "starting_structure": "a calculated one from the Alexandria database"}, "ground_state": {"method": "r²SCAN", "program": "dft", "energy_above_hull_meV_per_atom": 4, "magnetic_order": "none"}, "notes_on_the_results": {"notes": ["At Cu, a coarser mesh of k-points changes the gradient by 9%.", "By Löwdin's projections, Cu's d orbitals hold 9.68 electrons, and dxy + dx²−y² − (dxz + dyz)/2 − dz² is −0.01, with z along the axis of Vzz. These counts move charge from anions to cations, so they compare only between sites with like neighbours, and to about 0.03 electron. A positive imbalance makes Vzz more positive, but uneven p orbitals, which aren't counted, often outweigh it.", "At Sc1, Sc2 and Ag, a coarser mesh of k-points may change the gradient by up to a quarter, or by 0.04 × 10²¹ V/m² where it is small."]}, "run_times": {"this_property": ["r²SCAN single point with electric field gradients (6 atoms, 3,468 k-points): 13 s on 16 vCPUs (AMD EPYC).", "r²SCAN single point with electric field gradients (6 atoms, 1,568 k-points): 21 s on 4 vCPUs (AMD EPYC).", "r²SCAN single point (6 atoms, 768 k-points): 19 s on 4 vCPUs (AMD EPYC).", "Together these used 6.1 vCPU-minutes."]}}